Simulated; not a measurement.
{"title": "First ligand exchange, on amorphous InGaZnO₄ with 6.9 OH per nm²: SiCl₄ binds at O–H and loses Cl as HCl", "sort": "first ligand exchange", "process": "Steps of this sort occur in a precursor's half-cycle of atomic layer deposition. These molecules and this surface are one of many combinations that were calculated for comparison, and need not be a working process.", "equation": "O–H* + SiCl₄ → O–SiCl₃* + HCl", "notation": "A star marks what is bound to the surface.", "surface": "amorphous InGaZnO₄ with 6.9 OH per nm²", "molecules": ["SiCl₄, silicon tetrachloride", "HCl, hydrogen chloride"], "series": [{"series": "on several surfaces: SiCl₄ binds at X–H and loses Cl as HCl", "what_changes": "the surface", "here": "amorphous InGaZnO₄ with 6.9 OH per nm²"}, {"series": "on amorphous InGaZnO₄ with 6.9 OH per nm²: MCl₄ binds at O–H and loses Cl as HCl", "what_changes": "the central atom M", "here": "Si"}, {"series": "on amorphous InGaZnO₄ with 6.9 OH per nm²: SiL₄ binds at O–H and loses L as HL", "what_changes": "the ligand L", "here": "Cl"}, {"series": "on amorphous InGaZnO₄ with 6.9 OH per nm²: a precursor of Si binds at O–H and loses Cl as HCl", "what_changes": "the rest of the precursor", "here": "SiCl₄"}, {"series": "on amorphous InGaZnO₄ with 6.9 OH per nm²: SiCl₄ loses one Cl after another, the first as it arrives from the gas", "what_changes": "the number of ligands already lost", "here": 0}], "method": {"slab": "The slab was cut from a glass that the learned potential PET-MAD-S 1.6 quenched from the melt, and that r²SCAN+rVV10 relaxed to zero stress. Its lower part is held, and carries three split water molecules. That potential placed the water, and annealed the slab, and r²SCAN+rVV10 then chose among several forms. This is one patch of 1.2 nm² of one glass, whose sites differ from each other and from other patches'. For this record DFT relaxed all but the 49 held atoms of the slab's 105 (Ga₁₂In₁₂Zn₁₂H₁₄O₅₅), in a periodic cell of 10.83 by 10.76 Å at 88° (1.16 nm²) that is 27.5 Å high. Any DFT that went into making the slab beforehand, as for its lattice constants, was done in our DFT code, another plane-wave PAW code.", "dft": "Plane-wave PAW DFT in VASP 6.6.1, with a cutoff of 500 eV, the Γ point alone, Gaussian smearing of 0.01 eV and a dipole correction. Each gas is one molecule in a box, at the same cutoff. The PAW datasets are VASP's Cl_h, Ga_d, H_GW, In_d, O_GW_new, Si and Zn_GW, whose projectors are applied in real space on slabs. Structures were converged on r²SCAN+rVV10's own forces, to 0.03 eV/Å unless a doubt says otherwise, by our optimiser, in which a learned potential only chooses the next point. Each energy is then a single point from a fresh start, with its total moment held at a whole number. Where a closed shell on a slab had orbitals that polarise easily, or a narrow gap, a start with opposed moments was tried too, and a triplet if that won, if the gap was narrow or, in r²SCAN+rVV10, if one atom had filled and empty levels close together. A molecule with a small gap was tried at other total moments. Other methods began from r²SCAN+rVV10's moments, and on a slab kept an open shell's total. The lowest state is given, and that search can miss a lower one. The values in HSE06-D3(BJ), rev-vdW-DF2 and RPBE are such single points on r²SCAN+rVV10's structures, and not those methods' own minima or saddles. RPBE has no dispersion term, so can put a state that dispersion binds, as it does a large adsorbed molecule, far too high. Short launches in RPBE start each run, seed its spins, and print the charges of r²SCAN+rVV10's orbitals, which they then hold still. Their energies and forces, of which VASP can warn, aren't used.", "search": "Paths were searched with the potential PET-MAD (PET-MAD-S 1.6, learned from r²SCAN without spin), with D3(BJ) added. From 22 choices of reacting atoms it relaxed 282 poses with the bonds half made, tried to climb from 41 of them to saddles, and drove the bonds from 52 other starts, and found 6 paths, repeats included. The choices were of these sorts: at an OH bonded to one Ga, with that group's own hydrogen; at an OH bonded to two Zn, with that group's own hydrogen; at an OH bonded to one Ga and one In, with that group's own hydrogen; at an OH bonded to one Ga, with the proton of a neighbour, an OH bonded to one Ga; at an OH bonded to two Zn, with the proton of a neighbour, an OH bonded to one In and one Zn; at an OH bonded to one Ga, with the proton of a neighbour, an OH bonded to two Zn; at an OH bonded to one Ga and one In, with the proton of a neighbour, an OH bonded to one Ga and one In. A second learned potential made 166 further searches for saddles and relaxed 200 poses of the adsorbed gas. 4 of the lowest paths were then tried in DFT. Each saddle has a negative curvature in DFT, and was followed down on both sides. A lower path, or another reaction altogether, may exist. Any barrier between the gas and the path's start wasn't searched for in DFT.", "zero_point_terms": "They are harmonic, from the vibrations of 8 atoms at and around the reacting bonds, with all the others held. Each is for r²SCAN+rVV10's own states, and needn't suit a method whose value is between others. DFT's are from central differences of 0.03 Å, which soften the turning of an X–H, so that a free H₂'s or HF's reads up to about 200i cm⁻¹. "}, "known_errors": ["This sort of step missed our check against measurements. Against 4 measured apparent activation energies, of silanes with silica's OH and of water with Al–CH₃, with zero-point terms added, r²SCAN+rVV10 was off by 0.27 eV on average (31% of their mean size), and too low in 2. On the same structures the error was 0.26 eV (30%) in HSE06-D3(BJ), 0.28 eV (33%) in rev-vdW-DF2, 0.48 eV (56%) in RPBE. Of 5 differences over 0.3 eV between those cases, r²SCAN+rVV10 had the right sign in 3, and was off by 0.45 eV (55%) on average. One reference was measured in supercritical CO₂, and one is our slope through two measured rates. No barrier of a metal precursor, or on a nitride, was checked. As a rough test of energies, one molecule's ligand exchanges in r²SCAN+rVV10 released this share of a whole cycle's measured heat, which includes the film's condensation: 72% for Al₂O₃. These checks, and any counts of repeated searches, are from calculations in our DFT code, another code. On our DFT code's structures for 81 cases, VASP's barriers and energies differed from that code's by a mean 0.016 eV in r²SCAN+rVV10 (1.4% of their mean size), by 0.009 eV or less in HSE06-D3(BJ) and RPBE (under 1%), and by 0.031 eV in rev-vdW-DF2 (3%). In the 38 quickest of 64 cases that were repeated whole, r²SCAN+rVV10's values differed by a median 0.013 eV (1%). But three of those searches ended with another path or site, and had values up to fourfold, or 1.5 eV, apart.", "In 97 random steps of this kind, searched with one potential, a second search with twice the tries found a path more than 0.1 eV lower, or one with no barrier, in 16, where barriers averaged 0.9 eV. Three slower ones hadn't ended, and neither search can find a mechanism that wasn't among its routes.", "In our DFT code, a finer k-mesh moved barriers and reaction energies by under 0.01 eV on average (under 1%), and by 0.17 eV at most.", "Energies are electronic ones, extrapolated to no smearing, with no zero-point, thermal or entropy terms and no spin–orbit coupling. They hold for this slab and coverage, and the slab's size wasn't varied for this case."], "doubts": ["Some of these results are doubtful; see the notes after them."], "reacting_bonds": {"site_and_mechanism": "at an OH bonded to one Ga, with that group's own hydrogen", "bonds_to_form": ["H98–Cl107", "Si106–O97"], "bonds_to_break": ["O97–H98", "Si106–Cl107"]}, "outcome": "Two saddles were found on the path.", "values": [{"quantity": "barrier", "definition": "The energy of saddle 1 less that of the adsorbed complex. It's the path's largest rise from a minimum to a later saddle. The path itself starts 0.82 eV above the latter, and no barrier between those two was calculated. In RPBE, another of the path's saddles or minima gives a larger value, which is the one given.", "eV": null}, {"quantity": "saddle's energy from the gas", "definition": "The energy of saddle 1 less that of the reactants apart. It's negative where the saddle lies below the gas's level. In RPBE, another of the path's saddles or minima gives a larger value, which is the one given.", "eV": {"r²SCAN+rVV10": -0.32, "HSE06-D3(BJ)": -0.42, "rev-vdW-DF2": -0.29, "RPBE": 0.49}, "agreement": "The slab's 3 methods with dispersion agree on the sign, and span 0.13 eV, or 41% of r²SCAN+rVV10's value. RPBE, without dispersion, has the opposite sign to r²SCAN+rVV10.", "zero_point_term_to_add_eV": {"r²SCAN+rVV10": 0.02}}, {"quantity": "reverse barrier", "definition": "The energy of saddle 1 less that of the path's end. It's the largest such rise on the way back from the path's end. In RPBE, another of the path's saddles or minima gives a larger value, which is the one given.", "eV": {"HSE06-D3(BJ)": 0.94, "rev-vdW-DF2": 0.81, "RPBE": 0.59}, "zero_point_term_to_add_eV": {"r²SCAN+rVV10": 0.06}}, {"quantity": "largest rise", "definition": "Each method's own largest rise from one state to a later one, between the reactants and the products, among the states that it calculated. In r²SCAN+rVV10 it's from the adsorbed complex to saddle 1.", "eV": null}, {"quantity": "adsorption energy", "definition": "The energy of the adsorbed complex less that of the reactants apart. It's negative where the gas binds. In that state O97–Si106 formed already, though none of the step's bonds has parted. Places near the reacting sites were searched, and DFT also began from the lowest pose of a separate search over the whole face.", "eV": {"r²SCAN+rVV10": -1.25, "HSE06-D3(BJ)": -1.22, "rev-vdW-DF2": -0.91, "RPBE": 1.04}, "agreement": "The slab's 3 methods with dispersion agree on the sign, and span 0.34 eV, or 27% of r²SCAN+rVV10's value. RPBE, without dispersion, has the opposite sign to r²SCAN+rVV10.", "zero_point_term_to_add_eV": {"r²SCAN+rVV10": 0.05}}, {"quantity": "reaction energy", "definition": "The energy of the products apart less that of the reactants apart. It's negative where the step releases energy. The surface after was relaxed from this path's end, and may not be in its lowest form.", "eV": {"r²SCAN+rVV10": -0.89, "HSE06-D3(BJ)": -1.05, "rev-vdW-DF2": -0.82, "RPBE": -0.4}, "agreement": "The slab's 3 methods with dispersion agree on the sign, and span 0.23 eV, or 26% of r²SCAN+rVV10's value. RPBE, without dispersion, has the same sign as r²SCAN+rVV10.", "zero_point_term_to_add_eV": {"r²SCAN+rVV10": -0.09}}, {"quantity": "reaction energy before anything leaves", "definition": "The energy of the path's end less that of the reactants apart.", "eV": {"r²SCAN+rVV10": -1.25, "HSE06-D3(BJ)": -1.37, "rev-vdW-DF2": -1.1, "RPBE": -0.1}, "agreement": "The slab's 3 methods with dispersion agree on the sign, and span 0.27 eV, or 22% of r²SCAN+rVV10's value. RPBE, without dispersion, has the same sign as r²SCAN+rVV10.", "zero_point_term_to_add_eV": {"r²SCAN+rVV10": -0.04}}, {"quantity": "desorption energy of what leaves", "definition": "The energy of the products apart less that of the path's end. It includes the surface's relaxation afterwards, and no barrier to it was searched for.", "eV": {"r²SCAN+rVV10": 0.36, "HSE06-D3(BJ)": 0.32, "rev-vdW-DF2": 0.28, "RPBE": -0.3}, "agreement": "The slab's 3 methods with dispersion agree on the sign, and span 0.08 eV, or 22% of r²SCAN+rVV10's value. RPBE, without dispersion, has the opposite sign to r²SCAN+rVV10.", "zero_point_term_to_add_eV": {"r²SCAN+rVV10": -0.06}}], "rate_constants": {"about": "log₁₀ of rates in s⁻¹ over one saddle at one site, by harmonic transition-state theory. Each takes its method's energies, and r²SCAN+rVV10's quantum vibrations of the atoms that the zero-point terms cover, with those under 50 cm⁻¹ raised to that. The spread is that of the methods with dispersion. It isn't the whole error, since tunnelling, other paths, anharmonic motion and the other atoms' entropy are left out. None is given where a barrier is too low for the theory, or from a molecule that the method binds by under 3kT. They haven't been checked against measurements, and aren't rates of growth or etching.", "tables": [{"of": "From the gas over saddle 1. It's for a free site and an ideal gas at 1 Torr, and holds while adsorbed molecules mostly desorb again. None is given where they would mostly fill the site.", "rates": [{"celsius": 100, "log10_per_second": {"r²SCAN+rVV10": null, "HSE06-D3(BJ)": null, "rev-vdW-DF2": 3.9, "RPBE": -6.3}}, {"celsius": 200, "log10_per_second": {"r²SCAN+rVV10": 3.6, "HSE06-D3(BJ)": null, "rev-vdW-DF2": 3.3, "RPBE": -4.8}}, {"celsius": 300, "log10_per_second": {"r²SCAN+rVV10": 3.2, "HSE06-D3(BJ)": 4.1, "rev-vdW-DF2": 2.9, "RPBE": -3.7}, "spread_in_decades": 1.2}, {"celsius": 400, "log10_per_second": {"r²SCAN+rVV10": 2.9, "HSE06-D3(BJ)": 3.6, "rev-vdW-DF2": 2.7, "RPBE": -3.0}, "spread_in_decades": 0.9}]}, {"of": "Backwards from the path's end over saddle 1. The molecule can desorb instead, so this doesn't rank gases by how readily they react.", "rates": [{"celsius": 100, "log10_per_second": {"r²SCAN+rVV10": -1.2, "HSE06-D3(BJ)": -1.5, "rev-vdW-DF2": 0.3, "RPBE": null}, "spread_in_decades": 1.8}, {"celsius": 200, "log10_per_second": {"r²SCAN+rVV10": 1.7, "HSE06-D3(BJ)": 1.4, "rev-vdW-DF2": 2.8, "RPBE": null}, "spread_in_decades": 1.4}, {"celsius": 300, "log10_per_second": {"r²SCAN+rVV10": 3.5, "HSE06-D3(BJ)": 3.3, "rev-vdW-DF2": 4.5, "RPBE": null}, "spread_in_decades": 1.2}, {"celsius": 400, "log10_per_second": {"r²SCAN+rVV10": 4.8, "HSE06-D3(BJ)": 4.7, "rev-vdW-DF2": 5.6, "RPBE": null}, "spread_in_decades": 0.9}]}]}, "notes": ["Where two minima follow each other on the path, the saddle between them wasn't located. They can differ in conformation or in bonding.", "A separate search over sites and conformers found no product of this equation alone that lies more than 0.05 eV below this path's.", "HSE06-D3(BJ)'s exact exchange is on VASP's coarser grid (PRECFOCK = Fast). "], "states": {"about": "All of these are r²SCAN+rVV10's, unless a key names another method. An atom's number is its place in the cell, and a bonded neighbour is any atom within about 1.3 times the sum of the covalent radii, which at a saddle can be a mere contact. Energies count from the surface before the step, with any arriving gas far away. An imaginary wavenumber is from DFT's curvature along a direction that the optimiser's model gave, so its size is roughly a lower limit. Stiff vibrations are the harmonic ones above 1300 cm⁻¹, of the atoms around the reacting bonds alone. A slab's gap and edges are those of the whole thin slab at its k-points, surface states and underside included, so they aren't the material's own. Where a molecule has no bound empty level, its LUMO is a state of its box. The dipole is the whole cell's, and is positive where its positive end is on top. Bader's charges are from VASP's smooth valence density, in basins that critic2 found, and in tests lay up to 0.23 e from those of our DFT code (about 6% of Si's, and 10% of H's). ", "in_order": [{"state": "the surface before the step", "is": "a minimum", "lengths_Å": {"O97–H98": 0.96}, "stiff_vibrations_per_cm": [3821], "bonded_neighbours_Å": {"O97": "H98 0.96, Ga83 1.82", "H98": "O97 0.96"}, "bader_charges_e": {"O97": -1.32, "H98": 0.66}, "gap_eV": {"r²SCAN+rVV10": 1.87, "HSE06-D3(BJ)": 3.01}, "band_edges_from_the_vacuum_eV": {"r²SCAN+rVV10": {"highest_filled": -5.86, "lowest_empty": -3.99}, "HSE06-D3(BJ)": {"highest_filled": -6.69, "lowest_empty": -3.68}}, "dipole_e_Å": -0.34}, {"state": "the arriving gas", "is": "a molecule of SiCl₄", "lengths_Å": {"Si106–Cl107": 2.02}, "bonded_neighbours_Å": {"Si106": "Cl108 2.02, Cl110 2.02, Cl109 2.02, Cl107 2.02", "Cl107": "Si106 2.02"}, "bader_charges_e": {"Si106": 2.91, "Cl107": -0.73}, "homo_lumo_gap_eV": {"r²SCAN+rVV10": 7.12, "HSE06-D3(BJ)": 7.92}}, {"state": "the adsorbed complex", "is": "a minimum off the path, the lowest that was found with the gas whole, which may lie at another site", "energy_eV": -1.25, "lengths_Å": {"Si106–Cl107": 2.14, "Si106–O61": 1.78, "Si106–O97": 1.83}, "stiff_vibrations_per_cm": [3723], "bonded_neighbours_Å": {"O61": "H99 0.98, Si106 1.78, Zn75 2.17, Zn60 2.20", "O97": "H98 0.97, Si106 1.83, Ga83 1.92", "Si106": "O61 1.78, O97 1.83, Cl107 2.14, Cl109 2.17, Cl108 2.26, Cl110 2.33", "Cl107": "Si106 2.14"}, "bader_charges_e": {"O61": -1.41, "O97": -1.41, "Si106": 2.97, "Cl107": -0.73, "sum over the atoms from the gas": 0.04}, "gap_eV": {"r²SCAN+rVV10": 2.0, "HSE06-D3(BJ)": 3.1}, "dipole_e_Å": -0.8, "other_bonds_since_the_reactants": "Zn60–Cl110 and O61–Si106 formed"}, {"state": "the path's start", "is": "a minimum", "energy_eV": -0.43, "lengths_Å": {"H98–Cl107": 3.05, "Si106–O97": 3.34, "O97–H98": 0.96, "Si106–Cl107": 2.01}}, {"state": "saddle 1", "is": "a saddle", "energy_eV": -0.32, "lengths_Å": {"H98–Cl107": 2.56, "Si106–O97": 2.46, "O97–H98": 0.97, "Si106–Cl107": 2.03}, "angles_deg": {"O97–H98–Cl107": 96, "Si106–Cl107–H98": 76, "H98–O97–Si106": 105, "Cl107–Si106–O97": 78}, "stiff_vibrations_per_cm": [3767], "bonded_neighbours_Å": {"O97": "H98 0.97, Ga83 1.85", "H98": "O97 0.97", "Si106": "Cl107 2.03, Cl110 2.05, Cl109 2.05, Cl108 2.06", "Cl107": "Si106 2.03"}, "bader_charges_e": {"O97": -1.31, "H98": 0.65, "Si106": 2.89, "Cl107": -0.71}, "gap_eV": {"r²SCAN+rVV10": 1.81, "HSE06-D3(BJ)": 2.94}, "dipole_e_Å": -0.68}, {"state": "intermediate 1", "is": "a minimum", "energy_eV": -0.6, "lengths_Å": {"H98–Cl107": 2.65, "Si106–O97": 1.87, "O97–H98": 0.97, "Si106–Cl107": 2.07}}, {"state": "intermediate 2", "is": "a minimum", "energy_eV": -0.72, "lengths_Å": {"H98–Cl107": 2.3, "Si106–O97": 1.73, "O97–H98": 0.98, "Si106–Cl107": 2.22}}, {"state": "saddle 2", "is": "a saddle", "energy_eV": -0.6, "lengths_Å": {"H98–Cl107": 1.91, "Si106–O97": 1.69, "O97–H98": 1.02, "Si106–Cl107": 2.66}, "angles_deg": {"O97–H98–Cl107": 132, "Si106–Cl107–H98": 53, "H98–O97–Si106": 102, "Cl107–Si106–O97": 73}, "stiff_vibrations_per_cm": [2872], "bonded_neighbours_Å": {"O97": "H98 1.02, Si106 1.69, Ga83 1.97", "H98": "O97 1.02", "Si106": "O97 1.69, Cl108 2.02, Cl110 2.04, Cl109 2.11, Cl107 2.66", "Cl107": "Si106 2.66"}, "bader_charges_e": {"O97": -1.48, "H98": 0.68, "Si106": 2.94, "Cl107": -0.7}, "gap_eV": {"r²SCAN+rVV10": 1.78, "HSE06-D3(BJ)": 2.91}, "dipole_e_Å": -0.77}, {"state": "the path's end", "is": "a minimum", "energy_eV": -1.25, "lengths_Å": {"H98–Cl107": 1.32, "Si106–O97": 1.6, "O97–H98": 1.7, "Si106–Cl107": 3.91}, "stiff_vibrations_per_cm": [2338], "bonded_neighbours_Å": {"O97": "Si106 1.60, Ga83 1.88", "H98": "Cl107 1.32", "Si106": "O97 1.60, Cl108 2.03, Cl110 2.04, Cl109 2.04", "Cl107": "H98 1.32"}, "bader_charges_e": {"O97": -1.48, "H98": 0.42, "Si106": 2.99, "Cl107": -0.44}, "gap_eV": {"r²SCAN+rVV10": 1.82, "HSE06-D3(BJ)": 2.94}, "dipole_e_Å": -0.54}, {"state": "the surface after the step", "is": "a minimum", "lengths_Å": {"Si106–O97": 1.58}, "bonded_neighbours_Å": {"O97": "Si106 1.58, Ga83 1.85", "Si106": "O97 1.58, Cl109 2.02, Cl108 2.05, Cl110 2.06"}, "bader_charges_e": {"O97": -1.49, "Si106": 3.0}, "gap_eV": {"r²SCAN+rVV10": 1.81, "HSE06-D3(BJ)": 2.94}, "band_edges_from_the_vacuum_eV": {"r²SCAN+rVV10": {"highest_filled": -6.06, "lowest_empty": -4.24}, "HSE06-D3(BJ)": {"highest_filled": -6.88, "lowest_empty": -3.94}}, "dipole_e_Å": -0.51}, {"state": "the leaving gas", "is": "a molecule of HCl", "lengths_Å": {"H98–Cl107": 1.28}, "stiff_vibrations_per_cm": [2972], "bonded_neighbours_Å": {"H98": "Cl107 1.28", "Cl107": "H98 1.28"}, "bader_charges_e": {"H98": 0.29, "Cl107": -0.29}, "homo_lumo_gap_eV": {"r²SCAN+rVV10": 7.8, "HSE06-D3(BJ)": 8.31}}]}, "structures": {"about": "Positions in Å of the reacting groups and the atoms that hold them, with the vacuum along +z. The slab is periodic in its plane, so two bonded atoms may be printed a cell apart. The minima and saddles are r²SCAN+rVV10's.", "the path's start": "Ga83 6.90 9.25 15.64; O97 5.55 9.53 16.84; H98 5.47 10.46 17.07; Si106 4.49 8.03 19.63; Cl107 3.49 9.75 19.27; Cl108 3.84 7.24 21.37; Cl109 4.11 6.70 18.14; Cl110 6.48 8.33 19.78", "saddle 1": "Ga83 6.96 9.24 15.63; O97 5.72 9.65 16.94; H98 5.58 10.60 16.97; Si106 5.35 8.87 19.24; Cl107 4.35 10.64 19.21; Cl108 4.98 8.22 21.16; Cl109 4.57 7.31 18.16; Cl110 7.40 8.91 19.25", "saddle 2": "Ga83 7.06 9.23 15.52; O97 5.76 10.04 16.76; H98 5.92 11.04 16.81; Si106 5.47 9.66 18.38; Cl107 5.93 12.28 18.26; Cl108 3.73 10.13 19.30; Cl109 5.08 7.63 17.95; Cl110 7.13 9.50 19.55", "the path's end": "Ga83 7.01 9.21 15.61; O97 5.82 9.57 17.02; H98 6.00 11.16 17.58; Si106 5.34 8.54 18.14; Cl107 6.23 12.35 18.11; Cl108 3.70 9.28 19.07; Cl109 4.84 6.74 17.33; Cl110 6.80 8.22 19.53"}, "notes_on_the_results": {"doubts": ["The path's start lies 0.82 eV above the adsorbed complex. No path up to it was converged, so a higher saddle may lie there. Or a much easier way may start from that complex."]}, "run_times": ["search for the step's paths with the learned potential PET-MAD and D3(BJ) (110 atoms): 15,230 s on 16 vCPUs (AMD EPYC).", "first guesses at the step's saddles with the learned potential PET-MAD and D3(BJ) (110 atoms): 445 s on 16 vCPUs (AMD EPYC).", "searches for saddles and their ends with a learned potential, and not DFT, 3 runs (110 atoms): 34 to 632 s each on one shared H100.", "turning groups about their bonds, with no energies: 4 s on 4 vCPUs (AMD EPYC).", "relaxations with a learned potential, and not DFT, 2 runs (108 to 110 atoms): 30 to 38 s each on one shared H100.", "checks of the proposed structures with the learned potential PET-MAD and D3(BJ), 2 runs (110 atoms): 39 to 412 s each on 8 vCPUs (AMD EPYC).", "r²SCAN+rVV10 relaxation in VASP, with the learned potential PET-MAD choosing the steps, 11 runs (105 to 110 atoms): 814 to 3,628 s each on 32 vCPUs (AMD EPYC, Intel Xeon).", "r²SCAN+rVV10 single point in VASP, after a rough start in RPBE, 17 runs (105 to 110 atoms): 416 to 1,170 s each on 32 vCPUs (AMD EPYC, Intel Xeon).", "r²SCAN+rVV10 relaxation of a molecule in VASP, with the learned potential PET-MAD choosing the steps, 2 runs (2 to 5 atoms): 54 to 163 s each on 8 vCPUs (AMD EPYC).", "r²SCAN+rVV10 single point of a molecule in VASP, after a rough start in RPBE, 2 runs (2 to 5 atoms): 85 to 91 s each on 8 vCPUs (AMD EPYC).", "r²SCAN+rVV10 search for saddles and their ends in VASP, with the learned potential PET-MAD choosing the steps, 2 runs (110 atoms): 8,644 to 12,845 s each on 32 vCPUs (AMD EPYC, Intel Xeon).", "search for the lowest product with the learned potential PET-MAD and D3(BJ) (110 atoms): 506 s on 16 vCPUs (AMD EPYC).", "rev-vdW-DF2 single point of a molecule in VASP, after a rough start in RPBE, 2 runs (2 to 5 atoms): 36 to 49 s each on 8 vCPUs (AMD EPYC).", "RPBE single point of a molecule in VASP, after a rough start in RPBE, 2 runs (2 to 5 atoms): 21 to 23 s each on 8 vCPUs (AMD EPYC, Intel Xeon).", "HSE06-D3(BJ) single point of a molecule in VASP, after a rough start in RPBE, 2 runs (2 to 5 atoms): 30 to 42 s each on 8 vCPUs (AMD EPYC).", "rev-vdW-DF2 single point in VASP, after a rough start in RPBE, 6 runs (105 to 110 atoms): 588 to 910 s each on 16 vCPUs (AMD EPYC, Intel Xeon).", "RPBE single point in VASP, after a rough start in RPBE, 6 runs (105 to 110 atoms): 402 to 636 s each on 16 vCPUs (AMD EPYC, Intel Xeon).", "HSE06-D3(BJ) single point in VASP, after a rough start in RPBE, 6 runs (105 to 110 atoms): 1,147 to 4,355 s each on 32 vCPUs (AMD EPYC, Intel Xeon).", "r²SCAN+rVV10 force constants by finite differences in VASP, 6 runs (105 to 110 atoms): 3,958 to 11,551 s each on 32 vCPUs (AMD EPYC, Intel Xeon).", "r²SCAN+rVV10 force constants by finite differences in VASP, 2 runs (2 to 5 atoms): 291 to 1,068 s each on 8 vCPUs (AMD EPYC, Intel Xeon)."]}